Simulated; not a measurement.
{"formula": "Mo2TeSe3", "space_group": "Pm", "property": "plasma frequency and Fermi velocity", "method": {"name": "r²SCAN+rVV10", "program": "The DFT code and BoltzTraP2 26.3.1", "known_error": "In our tests on 28 metals, its plasma frequencies missed the measured ones by 13% in the median and were mostly too high, most of all in the magnets Fe and FeSn, at 1.7 and 2.6 times the measured."}, "notes": ["BoltzTraP2 interpolated the bands from 1072 irreducible k-points. The sums over the Fermi surface are at 300 K, without spin–orbit coupling. The plasma frequency is Drude's, unscreened. All electrons are taken to have one mean free path λ, which isn't calculated. Correlations that make electrons heavier are left out."], "caution": "Some of these results are doubtful; see the notes after them.", "structure": {"cell": {"a": 6.098, "b": 3.322, "c": 6.684, "beta": 89.74}, "sites": [["Mo", "1a", 0, 0, 0], ["Mo", "1b", 0.3684, 0.5, 0.0253], ["Te", "1a", 0.6171, 0, 0.768], ["Se", "1a", 0.2681, 0, 0.2884], ["Se", "1b", 0.1038, 0.5, 0.7382], ["Se", "1b", 0.7592, 0.5, 0.2085]], "relaxed_in": "r²SCAN+rVV10", "starting_structure": "a calculated one from the Open Quantum Materials Database"}, "values": {"plasma_frequency_eV": 0.75, "rms_fermi_velocity_1e5_m_per_s": 2.05, "resistivity_times_mean_free_path_1e-16_ohm_m2": 195, "lowest_plasma_frequency_eV": 0.5, "highest_plasma_frequency_eV": 0.91, "resistivity_times_mean_free_path_along_best_axis_1e-16_ohm_m2": 129, "resistivity_times_mean_free_path_along_worst_axis_1e-16_ohm_m2": 386}, "ground_state": {"method": "r²SCAN+rVV10", "program": "dft", "energy_above_hull_meV_per_atom": 73, "magnetic_order": "none"}, "notes_on_the_results": {"notes": ["The plasma frequency is 0.91 eV along a, 0.77 along b and 0.50 along c, with a root mean square of 0.75. On their own k-mesh, these sums have 0.11 states per eV and atom at the Fermi level.", "The resistivity times λ is 129 × 10⁻¹⁶ Ω m² along a, 197 along b and 386 along c, with a harmonic mean of 195.", "In this method it has few carriers, whose number rests on a slight overlap of the bands, so these figures are only rough.", "The remaining notes are on the crystal's structure and ground state.", "Another structure of this formula, one from the Materials Project in space group P3m1, lies 52 meV per atom below the crystal.", "The ground state's bands, in r²SCAN+rVV10, touch or overlap only slightly, and that functional can close a real gap."]}, "run_times": {"this_property": ["r²SCAN+rVV10 single point with band energies, 5 runs (6 atoms, 336 k-points): from 12 s (bands at 143 k-points) to 46 s (bands at 1,072 k-points) on 16 vCPUs (Intel Xeon), summing to 2.1 min.", "BoltzTraP2, band interpolation and Boltzmann transport, 3 runs (6 atoms, 3 bands): from 2 s (143 irreducible k-points) to 4 s (1,072 irreducible k-points) on 4 vCPUs (AMD EPYC), summing to 8 s.", "Together these used 34 vCPU-minutes."]}}